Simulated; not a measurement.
{"formula": "LiBa2ReN4", "space_group": "P2_1/m", "property": "point defect", "of": {"defect": "Ba on Li's site"}, "method": {"name": "r²SCAN supercell at one k-point, searched from several starting structures in PBEsol, relaxed in VASP, given its energies by single points in our DFT code, corrected for its size, and set against HSE06's band edges", "program": "VASP 6.6.1 for the supercells' structures, with our DFT code for their energies, our DFT code for the band edges and the permittivity, and pydefect 0.10.1 for the correction", "known_error": "This sort of defect wasn't checked systematically, but donors' levels deeper than 0.1 eV were 0.4 eV from measured ones on average, and anion vacancies' 0.6 eV; formation energies were 0.5 eV off for Schottky and Frenkel pairs, nearly all in halides, and a like calculation of neutral oxygen vacancies was 0.8 eV off. All those tests but the oxygen vacancies' had VASP's energies for the supercells, and not our DFT code's. The cells weren't relaxed again in our DFT code, which would usually change the energies only slightly."}, "notes": ["Charges from +1 to −1 were calculated, in a supercell of 64 atoms whose images lie 10.1 Å apart. There, at one mean-value k-point, away from Γ, VASP relaxed ten defect structures with PBEsol, and then, with r²SCAN, the best at each charge that the defect held. A relaxation stops, often at its first step in the second functional, once it is predicted to gain under 4 meV more in the first or 8 meV in the second, and that gain is counted. One that runs out of steps may have up to 50 meV left. The size correction (after Kumagai and Oba) uses a static permittivity of 12.5 to 14.1 by axis.", "The remaining notes are on the crystal's structure and ground state.", "The gap in r²SCAN is typically 20 to 30% too narrow, by our tests."], "caution": "Some of these results are doubtful; see the notes after them.", "structure": {"cell": {"a": 6.54, "b": 6.002, "c": 7.485, "beta": 109.71}, "sites": [["Li", "2e", 0.15, 0.25, 0.3644], ["Ba", "2e", 0.6912, 0.25, 0.4217], ["Ba", "2e", 0.7647, 0.25, 0.946], ["Re", "2e", 0.2073, 0.25, 0.7861], ["N", "2e", 0.3727, 0.25, 0.0337], ["N", "2e", 0.3793, 0.25, 0.6343], ["N", "4f", 0.032, 0.0077, 0.7347]], "relaxed_in": "r²SCAN", "starting_structure": "a calculated one from the Materials Project"}, "values": {"host_band_gap_eV": 2.82, "stable_charges": [1, 0], "further_charges_may_be_stable": true, "transition_levels": [{"charges": "+1/0", "above_valence_band_eV": 2.77, "below_conduction_band_eV": 0.05, "kind": "shallow donor"}], "formation_energy_with_fermi_level_at_valence_band_top_eV": {"+1": -1.07, "0": 1.7}, "formation_energy_with_fermi_level_in_mid_gap_eV": 0.34, "growth_for_these_energies": {"favours_the_defect": "most", "chemical_potentials_from_elements_at_0_K_eV": {"Ba": 0.0, "Li": -0.25}, "in_equilibrium_with": ["solid Ba₃ReN₄ (structure by analogy)"]}, "opposite_growth": {"chemical_potentials_from_elements_at_0_K_eV": {"Ba": -1.58, "Li": -0.77}, "in_equilibrium_with": ["N₂ gas at 1000 K and 1 bar", "elemental Re", "solid Li₅ReN₄ from the Materials Project"], "adds_to_formation_energy_eV": 1.06}}, "ground_state": {"method": "r²SCAN", "program": "our DFT code", "energy_above_hull_meV_per_atom": 0, "magnetic_order": "none"}, "notes_on_the_results": {"notes": ["Aligned by the mean electrostatic potential, HSE06's valence-band top lies 0.46 eV below r²SCAN's, and its conduction-band bottom 0.23 eV above r²SCAN's, whose gap is 2.13 eV with the supercell's settings. These values leave out spin–orbit coupling, which hardly changes the ground state's gap. Unless it is said below, a deep level stays put while those edges move, so its depth changes by that edge's shift.", "The formation energies and levels are from single points in our DFT code with r²SCAN, at the same k-point, on the structures that VASP relaxed: the perfect cell's and the defect's at a charge of +1. The elements' energies are our DFT code's too, as the chemical potentials are. The structures, the spins, the orbitals that decide which states count and the band masses are VASP's. So are r²SCAN's own gap and band edges above.", "The level (+1/0) is shallow: no deeper state of its electron was found by a search that began in PBEsol, and a hydrogen-like model with a calculated band mass of 0.69 free-electron masses binds it by roughly 0.052 eV.", "At a charge of +1, it has 4 N at 2.46 to 2.60 Å, where Li had 3 N at 1.94 to 2.07 Å, and lies 0.9 Å off the site.", "At a charge of −1 the extra electrons spread widely from each of the search's usual starting structures that settled in PBEsol, whose conduction band lies too low. So four distorted starting structures were relaxed again at a k-point where that band lies 0.49 eV higher. None gave a settled structure with those electrons localised in the gap. A DX centre isn't ruled out.", "N₂ is taken as no richer than at 1000 K and 1 bar, and all else is at 0 K. With the Fermi level less than 1.07 eV above the valence-band top its energy is below zero, so it would form until it had pushed the Fermi level back. The supercell's shape and volume were held, and the strain around this Ba reaches its images, so the formation energies may be too high or too low.", "Only the nearest neighbours are listed, so longer bonds may be left out. HSE06 often makes so wide a gap too narrow, by a few tenths of an eV or, in the widest, by over 2 eV, so levels may lie further from one edge or both than is given, and one just inside the true gap may be missed. The edges' error also passes into the formation energies of charged states, and of those with a shallow or localised carrier."]}, "run_times": {"this_property": ["Our DFT code, r²SCAN single point (16 atoms, 36 k-points): 10 s on 4 vCPUs (AMD EPYC).", "Our DFT code, HSE06 single point with band energies (16 atoms, 36 k-points, bands at 2 k-points): 1.7 min on 16 vCPUs (AMD EPYC).", "Our DFT code, r²SCAN single point with band energies (16 atoms, 80 k-points, bands at 4 k-points): 13 s on 4 vCPUs (AMD EPYC).", "Our DFT code, r²SCAN DFPT Γ-point phonons, permittivity and Born charges with their ground state (16 atoms, 60 k-points, further k-points of its own for the field's response): 42 s on 16 vCPUs (AMD EPYC).", "pydefect, finite-size charge corrections, 9 runs: 2 s each on 4 vCPUs (Intel Xeon), summing to 18 s.", "Our DFT code, r²SCAN single point, 2 runs (64 atoms, 1 k-point): 54 s (charged cell) and 55 s on 4 vCPUs (Intel Xeon).", "Its runs, timed or not, include those on the perfect crystal, and any on an element, but not those behind its hull of competing phases."]}}